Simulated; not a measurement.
{"formula": "Y5MgAl3", "space_group": "P6_3/mcm", "property": "plasma frequency and Fermi velocity", "method": {"name": "r²SCAN", "program": "The DFT code and BoltzTraP2 26.3.1", "known_error": "In our tests on 28 metals, its plasma frequencies missed the measured ones by 13% in the median and were mostly too high, most of all in the magnets Fe and FeSn, at 1.7 and 2.6 times the measured."}, "notes": ["BoltzTraP2 interpolated the bands from 660 irreducible k-points. The sums over the Fermi surface are at 300 K, without spin–orbit coupling. The plasma frequency is Drude's, unscreened. All electrons are taken to have one mean free path λ, which isn't calculated. Correlations that make electrons heavier are left out."], "values": {"plasma_frequency_eV": 2.17, "rms_fermi_velocity_1e5_m_per_s": 2.44, "resistivity_times_mean_free_path_1e-16_ohm_m2": 27.7, "lowest_plasma_frequency_eV": 1.81, "highest_plasma_frequency_eV": 2.75, "resistivity_times_mean_free_path_along_best_axis_1e-16_ohm_m2": 19.3, "resistivity_times_mean_free_path_along_worst_axis_1e-16_ohm_m2": 35.4}, "structure": {"cell": {"a": 9.059, "c": 6.525}, "sites": [["Y", "4d", "1/3", "2/3", 0], ["Y", "6g", 0.3065, 0, 0.25], ["Mg", "2b", 0, 0, 0], ["Al", "6g", 0.6442, 0, 0.25]], "relaxed_in": "r²SCAN", "starting_structure": "a calculated one from the Alexandria database"}, "ground_state": {"method": "r²SCAN", "program": "dft", "energy_above_hull_meV_per_atom": 29, "magnetic_order": "none"}, "notes_on_the_results": {"notes": ["The plasma frequency is 1.81 eV in the ab plane and 2.75 along c, with a root mean square of 2.17. On their own k-mesh, these sums have 0.78 states per eV and atom at the Fermi level.", "The resistivity times λ is 35.4 × 10⁻¹⁶ Ω m² in the ab plane and 19.3 along c, with a harmonic mean of 27.7."]}, "run_times": {"this_property": ["r²SCAN single point with band energies, 9 runs (18 atoms, 150 k-points): from 8 s (bands at 20 k-points) to 43 s (bands at 660 k-points) on 16 vCPUs (AMD EPYC), summing to 3.9 min.", "BoltzTraP2, band interpolation and Boltzmann transport, 5 runs (18 atoms, 10 bands): from 3 s (60 irreducible k-points) to 8 s (660 irreducible k-points) on 4 vCPUs (AMD EPYC), summing to 23 s.", "Together these used 64 vCPU-minutes."]}}